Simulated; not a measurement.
{"formula": "MgCu4Al", "space_group": "F-43m", "property": "Bader charges", "method": {"name": "r²SCAN, with Bader's analysis of the density", "program": "our DFT code", "known_error": "In our tests on over 100 crystals, our DFT code's and VASP's mean charges of an element differed by 0.01 e in the median, and by about 0.3 e at most, in perchlorates, where our DFT code's match a calculation with all the electrons."}, "notes": ["A Bader charge is not an oxidation state: in a salt it's usually smaller, and in an alloy it also counts how the atoms share the space.", "Our own script averages the atoms' charges, and gives any maximum of the density on a bond between two like atoms of a non-metal or metalloid to those atoms.", "Electrons between the atoms, as in an electride, count as an atom's unless the density has a maximum there."], "values": {"mean_charges_e": {"Mg": 1.61, "Cu": -0.57, "Al": 0.69}, "mean_basin_volumes_Å3": {"Mg": 5.7, "Cu": 15.1, "Al": 14.1}}, "structure": {"cell": {"a": 6.841}, "sites": [["Mg", "4a", 0, 0, 0], ["Cu", "16e", 0.6248, 0.6248, 0.6248], ["Al", "4c", 0.25, 0.25, 0.25]], "relaxed_in": "r²SCAN", "starting_structure": "a calculated one from the Alexandria database"}, "ground_state": {"method": "r²SCAN", "program": "our DFT code", "energy_above_hull_meV_per_atom": 57, "magnetic_order": "none"}, "run_times": {"this_property": ["Our DFT code, r²SCAN single point with Bader charges (6 atoms, 10×10×10 k-mesh): 11 s on 4 vCPUs (AMD EPYC)."]}}